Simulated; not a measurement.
{"formula": "RbNaMgO2", "space_group": "C2/c", "property": "electric field gradients and quadrupole couplings", "method": {"name": "r²SCAN", "program": "dft", "known_error": "In our tests on 74 crystals, 83 quadrupole couplings of various elements lay typically 10% from the measured ones, and within 25% four times in five, though small ones can be far off."}, "notes": ["The gradients are for atoms at rest. Vzz is the tensor's principal value of largest size. A coupling is the size of eQVzz/h, for the isotope's tabulated quadrupole moment Q (Stone, IAEA, INDC(NDS)-0833, 2021).", "The remaining notes are on the crystal's structure and ground state.", "The gap in r²SCAN is typically 20 to 30% too narrow, by our tests."], "values": {"sites": {"Rb": {"Vzz_1e21_V_per_m2": 4.99, "asymmetry": 0.43, "isotope": "87Rb", "quadrupole_coupling_size_MHz": 16.1, "highest_NQR_line_MHz": 8.3}, "Na": {"Vzz_1e21_V_per_m2": 2.31, "asymmetry": 0.36, "Vzz_axis": "at 75° to its shortest bond (to O)", "isotope": "23Na", "quadrupole_coupling_size_MHz": 5.8, "highest_NQR_line_MHz": 2.96}, "Mg": {"Vzz_1e21_V_per_m2": -2.26, "asymmetry": 0.38, "isotope": "25Mg", "quadrupole_coupling_size_MHz": 10.9, "highest_NQR_line_MHz": 3.18}, "O": {"Vzz_1e21_V_per_m2": -1.53, "asymmetry": 0.75, "isotope": "17O", "quadrupole_coupling_size_MHz": 0.947, "highest_NQR_line_MHz": 0.261}}}, "structure": {"cell": {"a": 6.739, "b": 10.09, "c": 5.498, "beta": 122.23}, "sites": [["Rb", "4e", 0, 0.1261, 0.25], ["Na", "4e", 0, 0.7697, 0.25], ["Mg", "4e", 0, 0.4937, 0.25], ["O", "8f", 0.1715, 0.3947, 0.1069]], "relaxed_in": "r²SCAN", "starting_structure": "a calculated one, made by putting other elements into a structure from the Materials Project or the Crystallography Open Database and relaxing it with the learned potential PET-OMat"}, "ground_state": {"method": "r²SCAN", "program": "dft", "energy_above_hull_meV_per_atom": 0, "magnetic_order": "none"}, "run_times": {"this_property": ["r²SCAN single point with electric field gradients (10 atoms, 252 k-points): 15 s on 4 vCPUs (Intel Xeon)."]}}